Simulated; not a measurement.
{"material": "amorphous AlGaO₃ on monolayer WS₂", "family": "amorphous insulators on monolayer channels", "design": {"channel": "WS2", "host": "Al", "guest": "Ga", "share": 0.5, "nitrogen": 0}, "what": "one periodic stack of amorphous AlGaO₃ and monolayer WS₂, with two interfaces", "formula": "Al27Ga27W12H8O85S24", "method": "A stack is periodic, with one perfect trigonal prismatic sheet of 12 formula units between the two faces of a film of the insulator. The film was melted and quenched alone by the learned potential PET-MAD, with every mass set to 25 u, and four hydrogens on each face, which extra anions balance (two H₂O in an oxide). Restraints kept it within 21 Å, the anions apart, and each hydrogen on an anion near its face. That potential, with D3's dispersion, laid the sheet on the film and set the stack's height. Then r²SCAN+rVV10 relaxed its atoms for up to about eight steps at Γ, and r²SCAN at one other k-point lined up the sheet and the film's middle by the potentials at their atoms. The insulator's edges are medians over 6 cells of the glass alone, which PET-MAD quenched and r²SCAN relaxed. They are from PBE0 with 1/ε∞ of exact exchange, in one snapshot of PET-MAD's zero-point and 300 K vibrations. The sheet is cut from the 2H crystal, as r²SCAN+rVV10 relaxes that. Its edges are the free sheet's in HSE06, each moved as spin–orbit coupling moves r²SCAN's. The code is our DFT code, but for the crystal, the spin–orbit shifts and the glass's ε∞, which are VASP's.", "check_against_measurements": {"summary": "This method failed its check, against 20 barriers for holes by photoemission on MoS₂ and WS₂ of one or more layers. A change of insulator was 1.31 eV off (root mean square), where 0.5 was allowed and predicting no change gives 1.28. The values were 1.0 eV off, and the worst, one each of TiO₂ and ZnO, 2.5 eV. Three changes of channel on silica were 0.95 eV off, against 0.57. Six conduction edges by internal photoemission were from 0.4 eV too low to 1.4 eV too high. These figures are from before hydrogen was tethered to the anions in the melt. The channel's gap, which the barrier for electrons subtracts, is unchecked, as are the density, the permittivity and the bonds.", "properties": {}}, "caveats": ["The barriers rest on the dipoles of the film's faces, which the potential and the assumed amount of hydrogen set, and the standard errors leave that out. The potential feels no long-range field, and nothing keeps a film unpolarised. So a stack's barriers are for the film's middle, between faces whose own can differ by 2 eV. An insulator that is grown on a sheet may meet it quite differently, and its screening of the sheet's gap isn't included.", "A stack has a gap if r²SCAN gives it over 0.3 eV at its one k-point. The others are averaged in, and the mean is unsound if they are the majority.", "By our own rule, a cell is partly crystallised if its cations' strongest Bragg peak is over half a perfect crystal's. Glassy ones have 0.15 to 0.4 of it, and some lie between.", "The hybrid's gaps of these glasses can miss those of real films by about 2 eV either way. Silica's is 9.9 eV against a measured 8.9 (Afanas'ev and Stesmans, 2000).", "The quick quench leaves defects in some films, such as molecules of water, or silicon with under four anions."], "against_photoemission": "This very pair wasn't compared. In the check's Al₂O₃ on monolayer WS₂, the barrier for holes is 0.32 eV above one group's measured value. This design may miss by another amount.", "this_stack": {"electron_barrier_ev": 0.951, "hole_barrier_ev": 2.787, "r2scan_gap_at_one_k_point_ev": 2.325}, "mean_of_all_stacks": {"electron_barrier_ev": 0.627, "hole_barrier_ev": 3.11, "percent_with_a_gap": 100.0}, "partly_crystallised": false, "strongest_bragg_peak_of_the_cations": 0.197, "closest_pair_across_without_hydrogen": {"atoms": "S–O", "angstrom": 3.09}, "hydrogens_on_no_anion": 0, "oxygens_with_two_or_more_hydrogens": 0, "quench_ps": 15.3, "structure_from_learned_potential": {"lattice_angstrom": [[10.97, 0.0, 0.0], [-5.485, 9.5, 0.0], [0.0, 0.0, 26.468]], "sites_fractional": [["W", 0.1721, 0.6711, 0.0568], ["S", 0.8382, 0.338, 0.9976], ["S", 0.8388, 0.3382, 0.116], ["W", 0.3384, 0.0049, 0.0569], ["S", 0.0054, 0.6716, 0.998], ["S", 0.0053, 0.6719, 0.1159], ["W", 0.1717, 0.1718, 0.0564], ["S", 0.8394, 0.8385, 0.9975], ["S", 0.8378, 0.838, 0.1153], ["W", 0.338, 0.5046, 0.056], ["S", 0.0052, 0.172, 0.9971], ["S", 0.005, 0.1719, 0.1154], ["W", 0.5052, 0.8378, 0.0561], ["S", 0.1715, 0.5054, 0.9972], ["S", 0.1726, 0.505, 0.1156], ["W", 0.5055, 0.3395, 0.057], ["S", 0.1728, 0.0049, 0.9976], ["S", 0.172, 0.0056, 0.1157], ["W", 0.6722, 0.6711, 0.0561], ["S", 0.339, 0.3381, 0.9974], ["S", 0.3382, 0.339, 0.1155], ["W", 0.8389, 0.0054, 0.0563], ["S", 0.5057, 0.6719, 0.997], ["S", 0.5056, 0.6701, 0.1145], ["W", 0.6729, 0.1721, 0.057], ["S", 0.3382, 0.838, 0.9978], ["S", 0.339, 0.8388, 0.1155], ["W", 0.8381, 0.5044, 0.0569], ["S", 0.5066, 0.1732, 0.9991], ["S", 0.5055, 0.1718, 0.1159], ["W", 0.0057, 0.8388, 0.0567], ["S", 0.6723, 0.5047, 0.9974], ["S", 0.6721, 0.5061, 0.1158], ["W", 0.0054, 0.3386, 0.0565], ["S", 0.6715, 0.0053, 0.9974], ["S", 0.6723, 0.005, 0.1151], ["O", 0.659, 0.6736, 0.3963], ["O", 0.7074, 0.1096, 0.5747], ["O", 0.1812, 0.0017, 0.4306], ["O", 0.1254, 0.7145, 0.756], ["O", 0.7044, 0.5822, 0.4894], ["O", 0.0325, 0.0475, 0.7214], ["O", 0.9375, 0.761, 0.4188], ["O", 0.5584, 0.5611, 0.7311], ["Ga", 0.4545, 0.1426, 0.7474], ["O", 0.1228, 0.3557, 0.7467], ["O", 0.8351, 0.6241, 0.3164], ["Al", 0.7509, 0.3635, 0.806], ["O", 0.6662, 0.6893, 0.2386], ["O", 0.2411, 0.4879, 0.3804], ["Al", 0.1394, 0.6262, 0.491], ["O", 0.145, 0.9229, 0.8209], ["Ga", 0.3101, 0.9852, 0.4738], ["O", 0.5594, 0.3616, 0.6532], ["Al", 0.8439, 0.6583, 0.6508], ["Ga", 0.6708, 0.3863, 0.5985], ["O", 0.9572, 0.5228, 0.4793], ["Al", 0.9463, 0.992, 0.5612], ["Al", 0.7088, 0.8509, 0.841], ["Al", 0.5935, 0.4254, 0.7166], ["O", 0.9117, 0.9908, 0.4183], ["O", 0.3357, 0.9346, 0.258], ["Ga", 0.958, 0.9806, 0.6611], ["O", 0.3068, 0.7611, 0.354], ["O", 0.5053, 0.3292, 0.408], ["O", 0.3493, 0.095, 0.6252], ["O", 0.9418, 0.7541, 0.2353], ["O", 0.9776, 0.488, 0.3749], ["Al", 0.2477, 0.886, 0.7775], ["Al", 0.6151, 0.5188, 0.4286], ["Ga", 0.1906, 0.2318, 0.7303], ["Ga", 0.0288, 0.5277, 0.6088], ["Al", 0.7665, 0.6863, 0.5442], ["O", 0.5577, 0.247, 0.5548], ["Al", 0.1252, 0.3663, 0.4295], ["O", 0.3379, 0.2976, 0.5818], ["O", 0.7895, 0.5552, 0.7065], ["Al", 0.1157, 0.8373, 0.4026], ["O", 0.9974, 0.2884, 0.8521], ["Al", 0.3677, 0.2564, 0.649], ["Al", 0.8132, 0.4696, 0.3463], ["O", 0.7006, 0.7168, 0.8783], ["O", 0.1713, 0.1775, 0.7994], ["O", 0.8048, 0.1511, 0.7594], ["O", 0.9, 0.7832, 0.7702], ["Ga", 0.8782, 0.2378, 0.6044], ["O", 0.1901, 0.7771, 0.452], ["O", 0.1697, 0.6659, 0.557], ["O", 0.3379, 0.4872, 0.8204], ["O", 0.8417, 0.24, 0.6716], ["O", 0.3717, 0.7076, 0.7398], ["Ga", 0.6339, 0.1543, 0.5187], ["O", 0.7304, 0.5813, 0.5975], ["O", 0.4719, 0.9926, 0.4975], ["Al", 0.5747, 0.2133, 0.4021], ["Al", 0.3632, 0.299, 0.4476], ["O", 0.0323, 0.0872, 0.5106], ["Ga", 0.9569, 0.6089, 0.2656], ["Ga", 0.1563, 0.5742, 0.3475], ["Al", 0.3588, 0.1545, 0.5583], ["O", 0.6267, 0.7732, 0.7836], ["O", 0.5342, 0.0838, 0.6954], ["Al", 0.8261, 0.8155, 0.3896], ["Al", 0.8656, 0.3877, 0.4333], ["Al", 0.5394, 0.8782, 0.4936], ["Al", 0.0756, 0.0681, 0.4509], ["O", 0.6555, 0.9745, 0.8558], ["O", 0.3389, 0.5604, 0.6172], ["O", 0.8558, 0.1545, 0.2935], ["O", 0.2098, 0.52, 0.4704], ["O", 0.7152, 0.0056, 0.4892], ["Al", 0.8168, 0.078, 0.4367], ["O", 0.7739, 0.4923, 0.4131], ["Al", 0.3707, 0.5901, 0.4319], ["O", 0.4652, 0.7728, 0.4386], ["O", 0.0602, 0.3703, 0.5839], ["Ga", 0.1581, 0.3419, 0.8178], ["O", 0.2431, 0.9635, 0.5416], ["Ga", 0.4914, 0.9002, 0.379], ["O", 0.8062, 0.5407, 0.8252], ["O", 0.5061, 0.8115, 0.2125], ["Al", 0.2346, 0.8213, 0.3068], ["Al", 0.7979, 0.7373, 0.2803], ["Ga", 0.5223, 0.9571, 0.2482], ["O", 0.8429, 0.3981, 0.5907], ["O", 0.9049, 0.4389, 0.7684], ["O", 0.9447, 0.7434, 0.5241], ["O", 0.3616, 0.1813, 0.4907], ["O", 0.6064, 0.1435, 0.2407], ["O", 0.0361, 0.9412, 0.6044], ["Ga", 0.3439, 0.7142, 0.5947], ["O", 0.6518, 0.9194, 0.6631], ["O", 0.439, 0.4855, 0.4521], ["O", 0.0705, 0.5091, 0.6758], ["O", 0.3047, 0.8022, 0.6477], ["O", 0.0068, 0.6884, 0.6254], ["O", 0.558, 0.9032, 0.3106], ["Ga", 0.9578, 0.3426, 0.7247], ["Ga", 0.2176, 0.6601, 0.7053], ["O", 0.8515, 0.4254, 0.2789], ["O", 0.4268, 0.0074, 0.7985], ["O", 0.8276, 0.8698, 0.3247], ["O", 0.8169, 0.7954, 0.6728], ["Ga", 0.4411, 0.6107, 0.7721], ["Ga", 0.6971, 0.0741, 0.7015], ["Ga", 0.9276, 0.6248, 0.7647], ["O", 0.6938, 0.2812, 0.3503], ["O", 0.3838, 0.2608, 0.7199], ["Al", 0.3677, 0.9789, 0.6657], ["O", 0.9412, 0.2691, 0.4341], ["O", 0.4217, 0.0153, 0.8969], ["Ga", 0.6775, 0.929, 0.5957], ["O", 0.5065, 0.812, 0.5567], ["O", 0.906, 0.0738, 0.6117], ["O", 0.7695, 0.8438, 0.5585], ["O", 0.8822, 0.9879, 0.8284], ["Ga", 0.7296, 0.7333, 0.7372], ["O", 0.6088, 0.3181, 0.7644], ["O", 0.1333, 0.6438, 0.283], ["O", 0.1212, 0.8545, 0.3384], ["O", 0.6942, 0.0089, 0.3878], ["O", 0.6965, 0.2459, 0.4554], ["Al", 0.5469, 0.0508, 0.8511], ["O", 0.6995, 0.2204, 0.8449], ["O", 0.2769, 0.9787, 0.7209], ["Ga", 0.7484, 0.2339, 0.2845], ["O", 0.2093, 0.2657, 0.6605], ["O", 0.1867, 0.248, 0.4317], ["Ga", 0.0198, 0.9837, 0.7907], ["Ga", 0.2261, 0.3763, 0.6045], ["Ga", 0.0912, 0.8208, 0.5732], ["O", 0.445, 0.0348, 0.3987], ["Ga", 0.8356, 0.1399, 0.8289], ["Al", 0.8788, 0.6308, 0.467], ["Ga", 0.7525, 0.9892, 0.3232], ["H", 0.3553, 0.0306, 0.2582], ["H", 0.9227, 0.7518, 0.1995], ["H", 0.6042, 0.7272, 0.2326], ["H", 0.5109, 0.825, 0.1766], ["H", 0.2043, 0.9915, 0.8459], ["H", 0.4491, 0.058, 0.9295], ["H", 0.7523, 0.7423, 0.9095], ["H", 0.7651, 0.59, 0.8426]]}, "structure_after_r2scan": {"lattice_angstrom": [[10.97, 0.0, 0.0], [-5.485, 9.5, 0.0], [0.0, 0.0, 26.468]], "sites_fractional": [["W", 0.1867, 0.6763, 0.0565], ["S", 0.8531, 0.343, 0.9974], ["S", 0.854, 0.3437, 0.1164], ["W", 0.3533, 0.0104, 0.0566], ["S", 0.0197, 0.6762, 0.9973], ["S", 0.02, 0.6763, 0.1159], ["W", 0.1865, 0.1766, 0.0566], ["S", 0.8541, 0.8441, 0.9973], ["S", 0.8535, 0.8432, 0.1158], ["W", 0.3528, 0.5097, 0.0562], ["S", 0.0199, 0.1769, 0.9972], ["S", 0.0201, 0.1769, 0.1159], ["W", 0.5201, 0.8434, 0.0564], ["S", 0.1861, 0.5098, 0.9969], ["S", 0.1871, 0.5101, 0.1158], ["W", 0.5202, 0.3447, 0.0572], ["S", 0.187, 0.0103, 0.9971], ["S", 0.1867, 0.0103, 0.116], ["W", 0.6871, 0.6766, 0.0564], ["S", 0.3535, 0.3431, 0.9972], ["S", 0.3525, 0.3437, 0.116], ["W", 0.8534, 0.0105, 0.0567], ["S", 0.5201, 0.6769, 0.9969], ["S", 0.5201, 0.675, 0.115], ["W", 0.6876, 0.177, 0.0573], ["S", 0.3531, 0.8431, 0.9973], ["S", 0.3524, 0.8437, 0.1154], ["W", 0.8529, 0.5095, 0.0568], ["S", 0.522, 0.1793, 0.9989], ["S", 0.5199, 0.1771, 0.1163], ["W", 0.0206, 0.8437, 0.0565], ["S", 0.6867, 0.5097, 0.9973], ["S", 0.6872, 0.511, 0.1163], ["W", 0.02, 0.3435, 0.0566], ["S", 0.6868, 0.0107, 0.9973], ["S", 0.6868, 0.0097, 0.1162], ["O", 0.6563, 0.6728, 0.3959], ["O", 0.703, 0.1081, 0.5749], ["O", 0.1775, 0.9996, 0.4309], ["O", 0.1209, 0.7131, 0.7562], ["O", 0.701, 0.5799, 0.489], ["O", 0.0277, 0.0461, 0.7219], ["O", 0.9341, 0.7598, 0.4189], ["O", 0.5558, 0.5599, 0.7316], ["Ga", 0.4504, 0.1413, 0.7478], ["O", 0.1186, 0.3537, 0.7471], ["O", 0.832, 0.6232, 0.3157], ["Al", 0.7471, 0.3627, 0.8061], ["O", 0.6673, 0.6949, 0.2382], ["O", 0.2383, 0.487, 0.3802], ["Al", 0.1363, 0.6243, 0.4911], ["O", 0.1411, 0.9213, 0.8215], ["Ga", 0.3056, 0.9837, 0.4745], ["O", 0.5549, 0.3605, 0.6533], ["Al", 0.8399, 0.6569, 0.651], ["Ga", 0.6666, 0.3843, 0.5987], ["O", 0.9542, 0.5216, 0.4787], ["Al", 0.942, 0.9907, 0.5611], ["Al", 0.7046, 0.8504, 0.841], ["Al", 0.59, 0.4239, 0.7167], ["O", 0.9097, 0.9904, 0.4184], ["O", 0.3355, 0.9367, 0.2588], ["Ga", 0.9563, 0.9802, 0.6611], ["O", 0.3061, 0.7589, 0.3531], ["O", 0.5028, 0.3277, 0.4082], ["O", 0.3467, 0.0938, 0.6254], ["O", 0.941, 0.7558, 0.2356], ["O", 0.9749, 0.4862, 0.3738], ["Al", 0.2431, 0.8844, 0.7777], ["Al", 0.6124, 0.5175, 0.428], ["Ga", 0.1865, 0.23, 0.7307], ["Ga", 0.0249, 0.526, 0.6091], ["Al", 0.7614, 0.6839, 0.5441], ["O", 0.5547, 0.2456, 0.5544], ["Al", 0.1226, 0.3655, 0.429], ["O", 0.3341, 0.2954, 0.5819], ["O", 0.7859, 0.5533, 0.7063], ["Al", 0.1123, 0.8354, 0.403], ["O", 0.9934, 0.2874, 0.852], ["Al", 0.3631, 0.2544, 0.6493], ["Al", 0.8107, 0.4686, 0.3454], ["O", 0.6955, 0.7137, 0.8771], ["O", 0.1681, 0.1763, 0.8], ["O", 0.8007, 0.1482, 0.7596], ["O", 0.8961, 0.7822, 0.7701], ["Ga", 0.8739, 0.2362, 0.6047], ["O", 0.1869, 0.7753, 0.4521], ["O", 0.1659, 0.664, 0.5571], ["O", 0.3344, 0.4868, 0.8208], ["O", 0.8371, 0.2379, 0.6718], ["O", 0.367, 0.7037, 0.7397], ["Ga", 0.6322, 0.1538, 0.5182], ["O", 0.7265, 0.5797, 0.5976], ["O", 0.4698, 0.9929, 0.496], ["Al", 0.5717, 0.2114, 0.4011], ["Al", 0.3608, 0.2984, 0.4476], ["O", 0.0278, 0.0859, 0.5104], ["Ga", 0.9545, 0.609, 0.2651], ["Ga", 0.1544, 0.5726, 0.3465], ["Al", 0.3564, 0.1534, 0.5586], ["O", 0.6235, 0.7741, 0.7833], ["O", 0.5301, 0.0826, 0.6958], ["Al", 0.8233, 0.8152, 0.3897], ["Al", 0.8623, 0.3866, 0.4327], ["Al", 0.5368, 0.8779, 0.4936], ["Al", 0.0735, 0.0679, 0.451], ["O", 0.6485, 0.9712, 0.8564], ["O", 0.3375, 0.5585, 0.6157], ["O", 0.8576, 0.1573, 0.2948], ["O", 0.2071, 0.5188, 0.4702], ["O", 0.7124, 0.0064, 0.4892], ["Al", 0.8149, 0.0778, 0.4369], ["O", 0.7717, 0.4911, 0.4123], ["Al", 0.3681, 0.5898, 0.4315], ["O", 0.463, 0.7723, 0.4386], ["O", 0.0562, 0.3685, 0.5842], ["Ga", 0.1547, 0.3403, 0.8182], ["O", 0.2405, 0.9617, 0.542], ["Ga", 0.4898, 0.8997, 0.3787], ["O", 0.8016, 0.5394, 0.8253], ["O", 0.4876, 0.7962, 0.216], ["Al", 0.2333, 0.8212, 0.3068], ["Al", 0.7974, 0.7394, 0.2803], ["Ga", 0.5194, 0.953, 0.2478], ["O", 0.839, 0.3968, 0.591], ["O", 0.9009, 0.4373, 0.7685], ["O", 0.9405, 0.7416, 0.5242], ["O", 0.3571, 0.1802, 0.4909], ["O", 0.6103, 0.1388, 0.2383], ["O", 0.0332, 0.9407, 0.604], ["Ga", 0.3403, 0.7127, 0.5952], ["O", 0.646, 0.9166, 0.6636], ["O", 0.4362, 0.4847, 0.4516], ["O", 0.067, 0.5069, 0.6759], ["O", 0.3011, 0.8007, 0.6479], ["O", 0.0025, 0.6869, 0.6257], ["O", 0.5588, 0.9045, 0.3104], ["Ga", 0.953, 0.3395, 0.7253], ["Ga", 0.2126, 0.658, 0.7058], ["O", 0.8478, 0.4253, 0.2774], ["O", 0.4225, 0.0048, 0.7984], ["O", 0.8268, 0.8707, 0.3251], ["O", 0.8144, 0.795, 0.6727], ["Ga", 0.4387, 0.6093, 0.7722], ["Ga", 0.6926, 0.0722, 0.7019], ["Ga", 0.9229, 0.623, 0.7645], ["O", 0.6905, 0.2805, 0.3489], ["O", 0.3791, 0.2591, 0.72], ["Al", 0.3637, 0.9773, 0.666], ["O", 0.9385, 0.2685, 0.4337], ["O", 0.418, 0.022, 0.8966], ["Ga", 0.6735, 0.9274, 0.5963], ["O", 0.5021, 0.8128, 0.5568], ["O", 0.9014, 0.0718, 0.6118], ["O", 0.7651, 0.842, 0.5582], ["O", 0.8781, 0.9874, 0.829], ["Ga", 0.7262, 0.7339, 0.737], ["O", 0.605, 0.3167, 0.7644], ["O", 0.1305, 0.6437, 0.2826], ["O", 0.1184, 0.8515, 0.3387], ["O", 0.6925, 0.0082, 0.3881], ["O", 0.6934, 0.2448, 0.4543], ["Al", 0.5425, 0.0501, 0.8513], ["O", 0.6961, 0.2191, 0.8448], ["O", 0.2718, 0.9769, 0.721], ["Ga", 0.7478, 0.2338, 0.2835], ["O", 0.2037, 0.2627, 0.6605], ["O", 0.1841, 0.2471, 0.4315], ["Ga", 0.0155, 0.9825, 0.7912], ["Ga", 0.2222, 0.3742, 0.6046], ["Ga", 0.0876, 0.8192, 0.5735], ["O", 0.4421, 0.0339, 0.3964], ["Ga", 0.8304, 0.1384, 0.8293], ["Al", 0.8756, 0.6294, 0.4669], ["Ga", 0.7525, 0.991, 0.3237], ["H", 0.3522, 0.0317, 0.2572], ["H", 0.9283, 0.7629, 0.1998], ["H", 0.5964, 0.7226, 0.2339], ["H", 0.4755, 0.7949, 0.18], ["H", 0.201, 0.9894, 0.8466], ["H", 0.446, 0.0779, 0.9267], ["H", 0.7391, 0.7322, 0.9097], ["H", 0.7595, 0.5884, 0.8423]]}, "definitions": "The barrier for holes is the channel's valence edge less the insulator's, and that for electrons is the insulator's conduction edge less the channel's. By our own rule, the glass's valence edge passes over one filled level for every 20 anions, which in oxides usually puts it 0.2 to 0.7 eV under the highest, and with nitrogen can put it further. Its conduction edge passes over up to as many empty levels that are spread over fewer than ten atoms.", "run_times": ["r²SCAN and HSE06 on the channel in our DFT code, 2 runs (3 to 12 atoms): 22 to 28 s each on 16 vCPUs (AMD EPYC, Intel Xeon).", "melt, quench and vibrations of the glass with PET-MAD, 6 runs (125 atoms): 2,563 to 3,198 s each on 4 vCPUs (AMD EPYC).", "r²SCAN relaxation of the glass in our DFT code, 6 runs (125 atoms): 83 to 258 s each on 16 vCPUs (AMD EPYC).", "levels of the glass in our DFT code, once with HSE06 and twice with dielectric-dependent PBE0, 6 runs (125 atoms): 264 to 330 s each on 16 vCPUs (AMD EPYC).", "melt and quench of the film with PET-MAD, 16 runs (147 atoms): 2,239 to 4,071 s each on 4 vCPUs (AMD EPYC).", "relaxation of the sheet on the film with PET-MAD and D3, 16 runs (183 atoms): 421 to 1,337 s each on 4 vCPUs (AMD EPYC).", "r²SCAN+rVV10 relaxation of the stack in our DFT code, 16 runs (183 atoms): 69 to 133 s each on 16 vCPUs (AMD EPYC, Intel Xeon)."]}